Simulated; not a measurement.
{"formula": "NiMn2(PO4)3", "space_group": "C2", "property": "electric field gradients and quadrupole couplings", "method": {"name": "r²SCAN+U (U = 2.4 eV on Ni and 1.7 eV on Mn)", "program": "our DFT code", "known_error": "In our tests on 74 crystals, none a known magnet or with a U, 83 quadrupole couplings lay typically 10% from the measured ones, but small ones can be far off, and in four salts with nearly degenerate d orbitals Fe's Mössbauer splittings were mostly 1.6 to 3 times too large."}, "notes": ["The gradients are for atoms at rest. Vzz is the tensor's principal value of largest size. A coupling is the size of eQVzz/h, for the isotope's tabulated quadrupole moment Q (Stone, IAEA, INDC(NDS)-0833, 2021). A site's number counts its element's sites in the structure's order.", "The gradient at Ni is less sure than the known error says. In our repeats of gradients over 0.3 × 10²¹ V/m² that passed our other checks, our DFT code's and VASP's sizes differed by over a quarter at 17 of 48 sites of Ni and 12 of 44 of Ir, against 4% of all others.", "The gradients are those of the magnetic state, whose order, uneven filling of the orbitals or slight distortion can give a site a gradient or an asymmetry that the structure's symmetry forbids. Where it makes a site's atoms differ, the largest is given. An NQR line leaves out the hyperfine field of that order, which would split it.", "The remaining notes are on the crystal's structure and ground state.", "In our tests on oxides, the gap in r²SCAN with a U missed measured ones by 0.5 eV on average, and was about as often too wide as too narrow.", "r²SCAN+U can choose the wrong magnetic order, or give one to a crystal that really has none.", "With a U, an order of the d orbitals can distort a crystal far more than it really does."], "caution": "Some of these results are doubtful; see the notes after them.", "values": {"sites": {"Ni": {"Vzz_1e21_V_per_m2": 3.12, "asymmetry": 0.86, "isotope": "61Ni", "quadrupole_coupling_size_MHz": 12.2, "highest_NQR_line_MHz": 6.83}, "Mn1": {"Vzz_1e21_V_per_m2": 1.08, "asymmetry": 0.8, "Vzz_axis": "at 71° to its shortest bond (to O)", "isotope": "55Mn", "quadrupole_coupling_size_MHz": 8.61, "highest_NQR_line_MHz": 2.36}, "Mn2": {"Vzz_1e21_V_per_m2": 9.34, "asymmetry": 0.15, "Vzz_axis": "towards a neighbouring O", "isotope": "55Mn", "quadrupole_coupling_size_MHz": 74.5, "highest_NQR_line_MHz": 22.3}, "P1": {"Vzz_1e21_V_per_m2": 2.02, "asymmetry": 0.25}, "P2": {"Vzz_1e21_V_per_m2": -2.96, "asymmetry": 0.92}, "P3": {"Vzz_1e21_V_per_m2": 2.05, "asymmetry": 0.96}, "P4": {"Vzz_1e21_V_per_m2": 1.56, "asymmetry": 0.98}, "O1": {"Vzz_1e21_V_per_m2": 12.3, "asymmetry": 0.22, "isotope": "17O", "quadrupole_coupling_size_MHz": 7.61, "highest_NQR_line_MHz": 2.26}, "O2": {"Vzz_1e21_V_per_m2": 11.5, "asymmetry": 0.19, "isotope": "17O", "quadrupole_coupling_size_MHz": 7.09, "highest_NQR_line_MHz": 2.11}, "O3": {"Vzz_1e21_V_per_m2": 12.5, "asymmetry": 0.22, "isotope": "17O", "quadrupole_coupling_size_MHz": 7.77, "highest_NQR_line_MHz": 2.31}, "O4": {"Vzz_1e21_V_per_m2": 9.94, "asymmetry": 0.17, "isotope": "17O", "quadrupole_coupling_size_MHz": 6.15, "highest_NQR_line_MHz": 1.83}, "O5": {"Vzz_1e21_V_per_m2": -11.2, "asymmetry": 0.78, "isotope": "17O", "quadrupole_coupling_size_MHz": 6.9, "highest_NQR_line_MHz": 1.89}, "O6": {"Vzz_1e21_V_per_m2": 10.1, "asymmetry": 0.77, "isotope": "17O", "quadrupole_coupling_size_MHz": 6.28, "highest_NQR_line_MHz": 1.72}, "O7": {"Vzz_1e21_V_per_m2": 12.5, "asymmetry": 0.21, "isotope": "17O", "quadrupole_coupling_size_MHz": 7.76, "highest_NQR_line_MHz": 2.31}, "O8": {"Vzz_1e21_V_per_m2": 10.1, "asymmetry": 0.18, "isotope": "17O", "quadrupole_coupling_size_MHz": 6.25, "highest_NQR_line_MHz": 1.86}, "O9": {"Vzz_1e21_V_per_m2": -11.0, "asymmetry": 0.86, "isotope": "17O", "quadrupole_coupling_size_MHz": 6.78, "highest_NQR_line_MHz": 1.83}, "O10": {"Vzz_1e21_V_per_m2": 10.1, "asymmetry": 0.75, "isotope": "17O", "quadrupole_coupling_size_MHz": 6.25, "highest_NQR_line_MHz": 1.72}, "O11": {"Vzz_1e21_V_per_m2": -10.5, "asymmetry": 0.94, "isotope": "17O", "quadrupole_coupling_size_MHz": 6.47, "highest_NQR_line_MHz": 1.73}, "O12": {"Vzz_1e21_V_per_m2": -11.1, "asymmetry": 0.82, "isotope": "17O", "quadrupole_coupling_size_MHz": 6.85, "highest_NQR_line_MHz": 1.87}}}, "structure": {"cell": {"a": 14.202, "b": 8.482, "c": 8.458, "beta": 125}, "sites": [["Ni", "4c", 0.2488, 0, 0.2458], ["Mn", "4c", 0.1076, 0.5008, 0.8903], ["Mn", "4c", 0.1107, 0.001, 0.3957], ["P", "2a", 0, 0.7881, 0], ["P", "2b", 0, 0.7025, 0.5], ["P", "4c", 0.1465, 0.1485, 0.7941], ["P", "4c", 0.1474, 0.3555, 0.2848], ["O", "4c", 0.031, 0.3955, 0.2452], ["O", "4c", 0.0339, 0.0946, 0.7577], ["O", "4c", 0.0546, 0.687, 0.9228], ["O", "4c", 0.0673, 0.7958, 0.4461], ["O", "4c", 0.0912, 0.5899, 0.6659], ["O", "4c", 0.0971, 0.8919, 0.1592], ["O", "4c", 0.1598, 0.416, 0.1284], ["O", "4c", 0.1618, 0.1089, 0.6377], ["O", "4c", 0.1663, 0.3306, 0.8196], ["O", "4c", 0.1689, 0.1777, 0.2982], ["O", "4c", 0.2339, 0.4341, 0.4847], ["O", "4c", 0.238, 0.0749, 0.996]], "relaxed_in": "r²SCAN+U (U = 2.4 eV on Ni and 1.7 eV on Mn)", "starting_structure": "a calculated one from the Materials Project"}, "ground_state": {"method": "r²SCAN+U", "program": "our DFT code", "energy_above_hull_meV_per_atom": 41, "magnetic_order": "antiferromagnetic"}, "notes_on_the_results": {"notes": ["By Löwdin's projections, Mn1's d orbitals hold 4.89 electrons, and dxy + dx²−y² − (dxz + dyz)/2 − dz² is +0.03, with z along the axis of Vzz; Mn2's d orbitals hold 4.92 electrons, and dxy + dx²−y² − (dxz + dyz)/2 − dz² is +0.50, with z along the axis of Vzz. These counts move charge from anions to cations, so they compare only between sites with like neighbours, and to about 0.03 electron. A positive imbalance makes Vzz more positive, but uneven p orbitals, which aren't counted, often outweigh it.", "Where the asymmetry is near 1, Vzz's sign and axis say little.", "The remaining notes are on the crystal's structure and ground state.", "The crystal's relaxation began in space group R-3c with 36 atoms in the primitive cell, and didn't keep that symmetry.", "The electrons with a U may settle in several states, and this is the lowest that a search found in this cell."]}, "run_times": {"this_property": ["Our DFT code, r²SCAN+U single point with electric field gradients (36 atoms, 6×6×6 k-mesh, spin-polarised): 5.7 min on 16 vCPUs (AMD EPYC).", "Our DFT code, r²SCAN+U single point (36 atoms, 6×6×6 k-mesh, spin-polarised): 5.9 min on 16 vCPUs (AMD EPYC).", "Together these used 3.1 vCPU-hours."]}}